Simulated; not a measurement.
{"formula": "PbSnTe2", "space_group": "R3m", "property": "surface energy and band edges", "of": {"face": "(0 0 0 1)", "terminations": ["Te, with Pb at 1.77 Å beneath it as cut", "Sn, with Te at 1.63 Å beneath it as cut"]}, "method": {"name": "r²SCAN+rVV10 on a slab", "program": "dft"}, "notes": ["The cut breaks 17.7 Sn–Te (3.33 Å) bonds per nm², for the two new faces together.", "The slab's two sides differ, so its energy and stress are their means, and any pair of numbers is in the order of the terminations.", "The slab is bare and stoichiometric. A learned potential (PET-OMat) chose its cut.", "The values leave out spin–orbit coupling.", "The remaining notes are on the crystal's structure and ground state.", "Without spin–orbit coupling, the gap in r²SCAN+rVV10 of a compound of Pb, Bi or Po can be far wider than the real one, as it is in PbTe and Bi₂Te₃.", "With spin–orbit coupling a gap in r²SCAN+rVV10 is usually too narrow, so it needn't be nearer the real one than the gap without."], "caution": "Some of these results are doubtful; see the notes after them.", "structure": {"cell": {"a": 4.42, "c": 24.235}, "sites": [["Pb", "3a", 0, 0, 0], ["Sn", "3a", 0, 0, 0.172], ["Te", "3a", 0, 0, 0.5937], ["Te", "3a", 0, 0, 0.7713]], "relaxed_in": "r²SCAN+rVV10", "starting_structure": "a calculated one from the Alexandria database", "slab": {"atoms": 12, "thickness_A": 24.2, "surface_cell": {"a": 4.42, "b": 4.42, "gamma": 120.0}}}, "values": {"mean_surface_energy_J_per_m2": null, "ionisation_energy_eV": null, "electron_affinity_eV": null}, "ground_state": {"method": "r²SCAN+rVV10", "program": "dft", "energy_above_hull_meV_per_atom": 58, "magnetic_order": "none"}, "notes_on_the_results": {"notes": ["As cut, the slab seems to have an electric field inside, from a polar cut or from charge that passes between its sides, and it wasn't relaxed. Another termination of this face needn't have one. Such a field tilts a slab's levels, and makes its energy depend on its thickness. So its figures are unreliable, and none is given as a value.", "The remaining notes are on the crystal's structure and ground state.", "Another structure of this formula, one from the Materials Project in space group R-3m, lies 53 meV per atom below the crystal."], "on_the_method": {"known_error": "None applies, since it gives no value."}}, "run_times": {"this_property": ["The learned potential PET-OMat, first guess at the structure, which DFT may not use (4 atoms): 7 s on 4 vCPUs (Intel Xeon).", "The learned potential PET-OMat, screening and relaxations of candidate slabs, 6 runs (at most 128 atoms): from 18 s (1 face) to 3.3 min (12 faces) on 16 vCPUs, summing to 5.7 min.", "r²SCAN+rVV10 single point, 33 runs: from 15 s (12 atoms, 169 k-points, cell with vacuum) to 3.7 min (24 atoms, 91 k-points, cell with vacuum) on 16 vCPUs, summing to 31 min.", "r²SCAN+rVV10 single point, 18 runs: from 10 s (4 atoms, 245 k-points) to 1.7 min (4 atoms, 1,716 k-points) on 4 vCPUs (AMD EPYC), summing to 11 min.", "r²SCAN+rVV10 relaxation in a fixed cell, 9 runs (cell with vacuum): from 34 s (20 atoms, 15 k-points, 7 steps) to 78 s (40 atoms, 10 k-points, 8 steps) on 16 vCPUs (AMD EPYC), summing to 7.2 min.", "r²SCAN+rVV10 single point with band energies, 4 runs (21 k-points, bands at 21 k-points, cell with vacuum): from 43 s (28 atoms) to 1.7 min (40 atoms) on 16 vCPUs, summing to 4.9 min.", "r²SCAN+rVV10 single point with band energies, 2 runs (4 atoms, bands at 1 k-point): 6 s (108 k-points) and 8 s (196 k-points) on 4 vCPUs (AMD EPYC).", "HSE06 single point with band energies (4 atoms, 108 k-points, bands at 9 k-points): 20 s on 16 vCPUs (AMD EPYC).", "HSE06 single point, 4 runs (8 k-points, cell with vacuum): from 7.0 min (20 atoms) to 23 min (28 atoms) on 16 vCPUs (AMD EPYC), summing to 60 min.", "Together these used 30 vCPU-hours.", "These runs were for 13 cuts of its faces together."]}}